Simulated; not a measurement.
{"formula": "Li5MoBr8", "space_group": "Cmmm", "property": "magnetic ordering temperature, exchange couplings and magnons", "method": {"name": "r²SCAN+U (U = 2.7 eV on Mo) fit to collinear orders' energies, with a classical Monte Carlo", "program": "The DFT code and UppASD 6.0.2", "known_error": "On oxides and fluorides with a U it was mostly too low, and came within a quarter of the measured ordering temperature for 7 of 9 in our first test but only 1 of 11 in a second, where it gave 0.1 to 2 times the measured one, and it was far too high for a ferromagnetic iodide."}, "notes": ["These values belong to the calculated collinear order, which may well not be the real one, and another order would have others.", "The couplings are from the energies of collinear orders, with the relaxed crystal held. 10 runs were made, in cells of up to 28 atoms. The k-meshes have 16 to 27 points.", "The Curie–Weiss temperature is much rougher than an ordering temperature, and can have the wrong sign where couplings compete.", "A coupling's neighbours are the number of such pairs that an atom of its first site has, on average.", "With the same couplings, quantum spins S would have mean-field and Curie–Weiss temperatures (S + 1)/S times as large as these classical ones.", "With a U the couplings and magnons may still be too strong. Classical spins order too low, which can hide that in the temperature.", "The remaining notes are on the crystal's structure and ground state.", "The gap in r²SCAN+U may be too narrow, but a U on Mo or W can also open a gap in a crystal that is really a metal.", "r²SCAN+U can choose the wrong magnetic order, or give one to a crystal that really has none."], "caution": "Some of these results are doubtful; see the notes after them.", "values": {"neel_temperature_K": null, "mean_field_temperature_K": null, "curie_weiss_temperature_K": -1.5, "model_keeps_the_order": null, "magnon_bandwidth_meV": null, "mean_spins_with_what_they_induce_μB": {"Mo": 3.0}, "chief_couplings": [{"pair": "Mo–Mo", "distance_Å": 6.72, "neighbours": 4, "spins": "half opposed", "J_meV": 0.05}, {"pair": "Mo–Mo", "distance_Å": 7.79, "neighbours": 2, "spins": "opposed", "J_meV": -0.15}, {"pair": "Mo–Mo", "distance_Å": 7.79, "neighbours": 2, "spins": "opposed", "J_meV": -0.13}]}, "structure": {"cell": {"a": 7.788, "b": 10.944, "c": 7.785}, "sites": [["Li", "2a", 0, 0, 0], ["Li", "8m", 0.25, 0.25, 0.2311], ["Mo", "2d", 0, 0, 0.5], ["Br", "4i", 0, 0.2483, 0], ["Br", "4j", 0, 0.2406, 0.5], ["Br", "8o", 0.2382, 0, 0.2603]], "relaxed_in": "r²SCAN+U (U = 2.7 eV on Mo)", "starting_structure": "a calculated one, made by putting other elements into a structure from the Materials Project or the Crystallography Open Database and relaxing it with the learned potential PET-OMat"}, "ground_state": {"method": "r²SCAN+U", "program": "dft", "energy_above_hull_meV_per_atom": 0, "magnetic_order": "antiferromagnetic", "kind_of_order_is_decided_in_this_method": false}, "notes_on_the_results": {"notes": ["They are fitted to E = −Σ J e·e over pairs of unit vectors, so a positive J favours parallel spins. There are 3 couplings, out to 7.8 Å, which take in those of longer bonds. The fit misses the energies by 0.02 meV per spin, where those energies span 0.67 meV per spin.", "All of one atom's couplings add up to: Mo +0.57 meV. In such a sum each counts as positive where it favours this order. In the model, parallel spins lie 0.48 meV per spin above this order, with the structure held.", "Cooled in UppASD, the model ends in a spiral or canted state, 0.01 meV per spin below this order. That gain is 2.3% of the cooled state's energy. In that state the Mo–Mo pairs at 6.72 Å that are opposed in this order have a mean cosine of +0.22, and the Mo–Mo pairs at 6.72 Å that are parallel in this order have a mean cosine of +0.12. The gain is under twice what the fit misses its own energies by, so it doesn't show which state is really lower.", "In a classical Monte Carlo (UppASD) the cooled state orders at 1.1 K, against 2.2 K in mean field. Since that state isn't the collinear order that was calculated, neither of its temperatures is given as a value.", "The remaining notes are on the crystal's structure and ground state.", "The magnetic order is undecided, since the lowest states are too close to rank with confidence.", "The gap depends on the order: in r²SCAN+U and on the same k-points, another state, with a net moment of 3.0 μB per formula unit, has a gap that is 0.28 eV narrower."]}, "run_times": {"this_property": ["r²SCAN+U single point, 6 runs (28 atoms, spin-polarised): from 10 s (3×3×3 k-mesh) to 46 s (16 k-points) on 16 vCPUs (Intel Xeon), summing to 1.7 min.", "r²SCAN+U single point, 4 runs (28 atoms, 16 k-points, spin-polarised): 26 to 34 s each on 4 vCPUs (Intel Xeon), summing to 2.1 min.", "UppASD, classical Heisenberg Monte Carlo temperature scan with the model's ground state (2 spins and 8 couplings per cell, supercells of some thousands of spins): 39 s on 16 vCPUs (AMD EPYC).", "Together these used 46 vCPU-minutes."]}}